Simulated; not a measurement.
{"formula": "Ta3PdN", "space_group": "Cmcm", "property": "orbital make-up of the electronic states", "method": {"name": "r²SCAN, with Löwdin's projections of the states", "program": "our DFT code", "known_error": "In our tests on 61 crystals, our DFT code and VASP agreed within 0.05 eV on a centre and 1 point on a share nine times in ten, but another choice of orbitals often changes a share by 10 to 60% of itself, and typically moves a centre by 0.1 eV, or by 0.3 for an early metal's d and 0.7 for a metal's p."}, "notes": ["Our DFT code projects the states on free atoms' orbitals, made orthogonal by Löwdin's method, and our own script averages over energy, so counts and shares are approximate.", "A shell's centre is the mean energy of the middle 80% of its filled states, over all its element's atoms, and its marks are the means around their 10% and 90% points. Its count includes its share of the bonds, so a formally empty shell has one too.", "What a shell has below the lowest energy that is counted, as in the 2s bands of N, O and F, is left out, so its count can be short.", "Energies are from the Fermi level, and states are counted down to −12 eV. A shell may have gaps between its marks, so its centre is a mean and needn't be a level. Weight in a distant band can pull a mark far out, and the centre too.", "Densities of states are of both spins, and are converged to about 5%, except beside narrow peaks and in dips. Those at the Fermi level are averaged over about 0.1 eV, so beside a steep edge they take in its tail.", "The rest of the states lies in shells that aren't named, such as most elements' outer s, or in no orbital, as between the atoms. Most metals' empty p shells aren't projected on, so their neighbours' counts and shares take in part of that weight.", "These states are calculated without spin–orbit coupling, which would split Ta 5d."], "values": {"filled_shells": {"Ta 5d": {"electrons_per_atom": 3.8, "centre_eV": -2.83, "lower_mark_eV": -6.8, "upper_mark_eV": -0.5}, "Pd 4d": {"electrons_per_atom": 9.1, "centre_eV": -4.09, "lower_mark_eV": -5.0, "upper_mark_eV": -1.9}, "N 2p": {"electrons_per_atom": 4.0, "centre_eV": -6.82, "lower_mark_eV": -8.1, "upper_mark_eV": -3.9}}, "states_at_the_fermi_level_per_eV_per_atom": 0.5, "mean_states_per_eV_per_atom_in_ranges_from_the_fermi_level": {"−1.5 to 0 eV": 0.64, "−0.3 to 0 eV": 0.59, "0 to 0.3 eV": 0.5, "0 to 1.5 eV": 0.56}, "shares_at_the_fermi_level_percent": {"Ta 5d": 77, "Pd 4d": 12, "N 2p": 2, "the rest": 10}, "states_at_the_fermi_level_per_eV_per_atom_of_its_element": {"Ta 5d": 0.64, "Pd 4d": 0.29, "N 2p": 0.045}}, "structure": {"cell": {"a": 3.095, "b": 10.898, "c": 8.675}, "sites": [["Ta", "4c", 0, 0.0335, 0.25], ["Ta", "8f", 0, 0.369, 0.0378], ["Pd", "4c", 0, 0.7495, 0.25], ["N", "4a", 0, 0, 0]], "relaxed_in": "r²SCAN", "starting_structure": "a calculated one from the Alexandria database"}, "ground_state": {"method": "r²SCAN", "program": "our DFT code", "energy_above_hull_meV_per_atom": 103, "magnetic_order": "none"}, "notes_on_the_results": {"notes": ["Within 1.5 eV of the Fermi level the density of states, per eV and atom and averaged over about 0.1 eV, is highest (0.84) at −0.40 eV. It stays above half of that from −2.68 to +0.78 eV, which reaches beyond those 1.5 eV. Within 1.5 eV of the Fermi level it is lowest (0.40) at +0.85 eV."]}, "run_times": {"this_property": ["Our DFT code, r²SCAN single point with density of states (10 atoms, 576 k-points, 3,872-point k-mesh for the density of states): 43 s on 16 vCPUs (AMD EPYC)."]}}